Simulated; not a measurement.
{"formula": "CsTmZnTe3", "space_group": "Cmcm", "property": "electronic permittivity and Born charges", "method": {"name": "HSE06 perturbation theory, with the ions held, on the structure from r²SCAN+rVV10", "program": "our DFT code", "known_error": "In our tests of HSE06 on 19 crystals without moments, the electronic permittivity was typically 2% from the measured one, and at worst 35% too low, but no tested crystal had 4f in the core."}, "notes": ["The indices and the reflectance, at normal incidence, hold well below the gap and above the vibrations, and the polarisability is by Clausius and Mossotti's relation. A single permittivity is a mean over directions, and the single index and the reflectance follow from the mean electronic permittivity. The principal indices are listed lowest first, and the birefringence is their spread.", "Tensors have x along a and y in the plane of a and b, and a Born tensor is that of the atom at its site's listed position, with a row for each direction of the field. An element's sites are numbered in the structure's order.", "The structure's stability wasn't tested in HSE06.", "The values leave out spin–orbit coupling.", "The remaining notes are on the crystal's structure and ground state.", "Tm is calculated as trivalent, with its 4f electrons held in the core, so their moment and levels are left out. Its PAW file is pslibrary's, regenerated with an added f projector that was set by agreement with VASP.", "Tm's empty 4f level may really lie below the conduction band, and narrow the gap.", "The gap in r²SCAN+rVV10 is typically 20 to 30% too narrow, by our tests.", "With spin–orbit coupling a gap in r²SCAN+rVV10 is usually too narrow, so it needn't be nearer the real one than the gap without.", "The ground state's values with spin–orbit coupling are our DFT code's without it, plus the changes that VASP finds in r²SCAN, since our DFT code can't add it with our PAW files that hold 4f electrons in the core."], "caution": "Some of these results are doubtful; see the notes after them.", "structure": {"cell": {"a": 4.346, "b": 16.742, "c": 11.509}, "sites": [["Cs", "4c", 0, 0.2549, 0.25], ["Tm", "4a", 0, 0, 0], ["Zn", "4c", 0, 0.5401, 0.25], ["Te", "4c", 0, 0.9419, 0.25], ["Te", "8f", 0, 0.3784, 0.5547]], "relaxed_in": "r²SCAN+rVV10", "starting_structure": "a measured one from the Crystallography Open Database"}, "values": {"electronic_permittivity": 5.9, "refractive_index": 2.43, "principal_refractive_indices": [2.172, 2.538, 2.556], "birefringence": 0.384, "reflectance_below_the_gap": 0.174, "electronic_polarisability_Å3_per_formula_unit": 31.0, "electronic_permittivity_tensor": [[6.44, 0, 0], [0, 4.72, 0], [0, 0, 6.53]], "born_charges_e": [{"site": "Cs", "mean": 1.46, "tensor": [[1.12, 0, 0], [0, 1.97, 0], [0, 0, 1.3]]}, {"site": "Tm", "mean": 3.45, "tensor": [[4.31, 0, 0], [0, 1.62, 0.39], [0, 0.43, 4.42]]}, {"site": "Zn", "mean": 1.56, "tensor": [[1.98, 0, 0], [0, 0.77, 0], [0, 0, 1.93]]}, {"site": "Te1", "mean": -2.21, "tensor": [[-2.27, 0, 0], [0, -1.18, 0], [0, 0, -3.17]]}, {"site": "Te2", "mean": -2.13, "tensor": [[-2.57, 0, 0], [0, -1.6, 0.06], [0, 0.1, -2.24]]}]}, "ground_state": {"method": "r²SCAN+rVV10", "program": "our DFT code", "energy_above_hull_meV_per_atom": 0, "magnetic_order_without_4f_moments": "none"}, "notes_on_the_results": {"notes": ["The field's k-mesh was a little too coarse. So HSE06's response is corrected by two thirds of the change that r²SCAN shows from that mesh to a converged one, since HSE06's electronic permittivity changed by about that share in our tests. Uncorrected, the mean electronic permittivity is 5.86.", "The remaining notes are on the crystal's structure and ground state.", "The ground state's band edges weren't searched for again with spin–orbit coupling, so its gap with that may be too wide."]}, "run_times": {"this_property": ["Our DFT code, HSE06 single point (12 atoms, 12 k-points): 61 s on 16 vCPUs (AMD EPYC).", "Our DFT code, HSE06 DFPT permittivity and Born charges with their ground state, 2 runs (12 atoms): 11 min (12 k-points) and 5.7 h (60 k-points) on 32 vCPUs (AMD EPYC).", "Our DFT code, r²SCAN DFPT permittivity and Born charges with their ground state (12 atoms, 12 k-points): 6.0 min on 4 vCPUs (AMD EPYC).", "Our DFT code, r²SCAN DFPT permittivity and Born charges with their ground state, 2 runs (12 atoms): 3.7 min (60 k-points) and 4.7 min (48 k-points, 768-point k-mesh for the field's response in a reduced basis) on 16 vCPUs (AMD EPYC).", "Together these used 191 vCPU-hours."]}}